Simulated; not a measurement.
{"formula": "Cu11P3", "space_group": "Amm2", "property": "optical response and colour of a metal", "method": {"name": "r²SCAN", "program": "dft", "known_error": "In our tests on 21 metals, its reflectance near 633 nm missed the measured one by 4 percentage points in the median, but by 19 to 28 in copper, TiN and AuAl₂, and in an earlier test by 38 in VN."}, "notes": ["The spectrum is that of independent particles, without local fields or spin–orbit coupling. The free electrons' damping isn't calculated, but taken as 0.1 eV. The transitions between bands are smeared by 0.1 eV, and their lifetimes, which would smooth peaks and dips, are left out.", "A reflectance is a flat surface's at normal incidence, and the colour is that of its mirror reflection in daylight. They and ε are means over polarisations. The film is free-standing and has that mean ε, and the sunlight is AM1.5G. The sphere is far smaller than the wavelength, and a value for a range is a mean over photon energy.", "r²SCAN puts the filled d bands of Cu too high, so any transitions from them begin too low, in a true metal by some tenths of an eV.", "The lowest plasmon is taken as the first energy at which ε₁ rises through zero with an ε₂ under 2, or under 5 if that zero is sharp. The strongest peak of energy loss can lie far higher. Over 8 eV ε₁ often grazes zero, so the plasmon can be many eV wide, and another zero could have counted. Its energy hasn't been tested against measurement."], "structure": {"cell": {"a": 4.086, "b": 17.917, "c": 4.499}, "sites": [["Cu", "2a", 0, 0, 0], ["Cu", "4d", 0, 0.0713, 0.4916], ["Cu", "4d", 0, 0.2143, 0.4589], ["Cu", "4e", 0.5, 0.071, 0.7963], ["Cu", "4e", 0.5, 0.1435, 0.2853], ["Cu", "4e", 0.5, 0.2117, 0.7973], ["P", "2b", 0.5, 0, 0.3294], ["P", "4d", 0, 0.1457, 0.9549]], "relaxed_in": "r²SCAN", "starting_structure": "a guess, made by putting other elements into another crystal's structure, and relaxing or resizing it with learned potentials"}, "values": {"unscreened_plasma_energy_of_free_electrons_eV": 3.79, "least_unscreened_plasma_energy_over_polarisations_eV": 2.32, "polarisation_of_plasmon_and_onset": "along a", "lowest_plasmon_eV": 17.34, "interband_onset_eV": null, "reflectance_percent": {"450 nm": 54, "550 nm": 55, "633 nm": 57, "650 nm": 58}, "permittivity_at_633_nm": {"ε1": -1.6, "ε2": 21}, "interband_ε2": {"0.5 eV": 57, "0.75 eV": 53, "1 eV": 42, "1.25 eV": 34, "1.5 eV": 28, "2 eV": 20, "3 eV": 14, "5 eV": 7.8}, "plasmonic_quality_−ε1/ε2_at_633_nm": 0.07, "colour_CIELAB": {"L*": 79, "a*": -1, "b*": 1, "C*": 2}, "sunlight_absorbed_by_an_opaque_piece_percent": 40, "daylight_through_a_10_nm_film_percent": 21, "width_of_hyperbolic_range_eV": 0.0, "absorption_of_a_small_sphere_in_water_um2_per_um3": {"400 to 700 nm": 15, "700 to 1350 nm": 4.4}, "mean_interband_ε2_from_800_to_2500_nm": 42}, "ground_state": {"method": "r²SCAN", "program": "dft", "energy_above_hull_meV_per_atom": 94, "magnetic_order": "none"}, "notes_on_the_results": {"notes": ["The free electrons' plasma energy is 3.79 eV (5.0 along a, 2.3 along b and 3.6 along c). The plasmon is given for light polarised along a, where the crystal conducts best. That polarisation's ε₁ first rises through zero at 6.42 eV, but with an ε₂ of 6.3 that is too damped to count as a plasmon. The lowest zero that is sharp, or has little loss, is the plasmon at 17.34 eV.", "For light polarised along a, the ε₂ of the transitions between bands is already over 1 at 0.3 eV, the lowest energy that is looked at, so no onset is given. A clear window, in which it stays under 1 just above the plasmon, is looked for only where the plasmon lies under 5 eV.", "At 633 nm, by axis, ε is −5.1 + 20i along a, 3.0 + 24i along b and −2.6 + 19i along c. Depending on the polarisation, it reflects 59% along a, 55% along b and 56% along c, a contrast of 4 points.", "The absorption of a small sphere of it in water has no strong, clear peak between 0.5 and 5 eV, but rises to 64 μm² per μm³ by 5 eV. The sphere's plasmon needs ε₁ near −3.5 and a small ε₂.", "From 0.3 eV, the lowest energy that is looked at, to 2.35 eV, ε₁ is negative for one polarisation and positive for another, and that is the widest of several such stretches. But to count as hyperbolic it has to be larger in size than ε₂ in both, and no such range is 0.05 eV wide. Within that stretch it comes nearest at 0.54 eV, where ε is −46 + 74i along a, 33 + 62i along b and −6.2 + 59i along c."]}, "run_times": {"this_property": ["r²SCAN single point with independent-particle optics (14 atoms, 360 k-points, 180-point k-mesh for the optics, 167 bands, k·p interpolation between the k-points): 4.2 min on 4 vCPUs (Intel Xeon)."]}}